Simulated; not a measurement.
{"formula": "Sc2Fe3Ru", "space_group": "P6_3/mmc", "property": "optical response and colour of a metal", "method": {"name": "r²SCAN", "program": "dft", "known_error": "In our tests on 21 metals, its reflectance near 633 nm missed the measured one by 4 percentage points in the median, but by 19 to 28 in copper, TiN and AuAl₂, and in an earlier test by 38 in VN."}, "notes": ["The spectrum is that of independent particles, without local fields or spin–orbit coupling. The free electrons' damping isn't calculated, but taken as 0.1 eV. The transitions between bands are smeared by 0.1 eV, and their lifetimes, which would smooth peaks and dips, are left out.", "A reflectance is a flat surface's at normal incidence, and the colour is that of its mirror reflection in daylight. They and ε are means over polarisations. The film is free-standing and has that mean ε, and the sunlight is AM1.5G. The sphere is far smaller than the wavelength, and a value for a range is a mean over photon energy. The dip is the lowest clear local minimum from 390 to 750 nm, and its place is only rough.", "These are the figures of the magnetic order that is given, and can change much with that order. The plasma energy and colour can be far off if the moments are false.", "The lowest plasmon is taken as the first energy at which ε₁ rises through zero with an ε₂ under 2, or under 5 if that zero is sharp. The strongest peak of energy loss can lie far higher. Over 8 eV ε₁ often grazes zero, so the plasmon can be many eV wide, and another zero could have counted. Its energy hasn't been tested against measurement.", "The remaining notes are on the crystal's structure and ground state.", "r²SCAN puts the magnetic metals Cr, Fe and Co too low in energy beside many of their compounds, so one that has been made can seem unstable, most of all where that element is among its competing phases.", "r²SCAN can give a metal moments that are too large, or that the real one lacks, and can choose the wrong order."], "caution": "The crystal's structure or ground state is in some doubt; see the notes after the results.", "structure": {"cell": {"a": 4.998, "c": 8.39}, "sites": [["Sc", "4f", "1/3", "2/3", 0.0631], ["Fe", "6h", 0.8304, 0.6608, 0.25], ["Ru", "2a", 0, 0, 0]], "relaxed_in": "r²SCAN", "starting_structure": "a calculated one from the Materials Project"}, "values": {"unscreened_plasma_energy_of_free_electrons_eV": 2.5, "polarisation_of_plasmon_and_onset": "none, as they are those of the mean ε", "lowest_plasmon_eV": 9.43, "interband_onset_eV": null, "reflectance_percent": {"450 nm": 50, "550 nm": 53, "633 nm": 57, "650 nm": 59}, "permittivity_at_633_nm": {"ε1": -3.0, "ε2": 21}, "dip_in_reflectance": {"wavelength_nm": 460, "reflectance_percent": 50}, "interband_ε2": {"0.5 eV": 63, "0.75 eV": 58, "1 eV": 45, "1.25 eV": 39, "1.5 eV": 36, "2 eV": 20, "3 eV": 18, "5 eV": 8.8}, "plasmonic_quality_−ε1/ε2_at_633_nm": 0.14, "colour_CIELAB": {"L*": 78, "a*": 2, "b*": 3, "C*": 3}, "sunlight_absorbed_by_an_opaque_piece_percent": 41, "daylight_through_a_10_nm_film_percent": 23, "width_of_hyperbolic_range_eV": 0.0, "absorption_of_a_small_sphere_in_water_um2_per_um3": {"400 to 700 nm": 13, "700 to 1350 nm": 3.9}, "mean_interband_ε2_from_800_to_2500_nm": 47}, "ground_state": {"method": "r²SCAN", "program": "dft", "energy_above_hull_meV_per_atom": 21, "magnetic_order": "ferrimagnetic"}, "notes_on_the_results": {"notes": ["The mean ε₁ first rises through zero at 0.28 eV, but with an ε₂ of 93 that is too damped to count as a plasmon. The lowest zero that is sharp, or has little loss, is the plasmon at 9.43 eV.", "The mean ε₂ of the transitions between bands is already over 1 at 0.3 eV, the lowest energy that is looked at, so no onset is given. A clear window, in which it stays under 1 just above the plasmon, is looked for only where the plasmon lies under 5 eV.", "At 633 nm, depending on the polarisation, it reflects 56% across c and 60% along c, a contrast of 4 points.", "The absorption of a small sphere of it in water has no strong, clear peak between 0.5 and 5 eV, but rises to 60 μm² per μm³ by 5 eV. The sphere's plasmon needs ε₁ near −3.5 and a small ε₂.", "From 2.11 eV to 3.21 eV, ε₁ is negative for one polarisation and positive for another, and that is the widest of several such stretches. But to count as hyperbolic it has to be larger in size than ε₂ in both, and no such range is 0.05 eV wide. Within that stretch it comes nearest at 2.69 eV, where ε is 3.5 + 16i across c and −3.6 + 17i along c.", "The remaining notes are on the crystal's structure and ground state.", "Another structure of this formula, one from Alexandria in space group R-3m, lies 20 meV per atom below the crystal."]}, "run_times": {"this_property": ["r²SCAN single point with independent-particle optics (12 atoms, 600 k-points, 210 bands, k·p interpolation between the k-points, spin-polarised): 2.0 min on 16 vCPUs (AMD EPYC)."]}}